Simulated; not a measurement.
{"series": "Ions by the loss of F from MoFₙCl2, in the gas", "what_changes": "the number of F ligands, n", "about": "These values are gathered from the members' own records, and the series may have further members that aren't given here. A pair of members is compared in the methods that have both. The methods disagree on it if two put it in opposite orders, each by more than any stated margin, and it's otherwise too close to tell if one is within that margin. Signs are counted likewise. A percentage is null where the mean size is within the margin. Agreement between methods doesn't show that they're right.", "quantities": [{"quantity": "the threshold at 0 K of dissociative attachment, with the electron on what is lost, in eV", "methods_and_checks": ["A threshold is the least energy that an electron has to bring for the parts at rest, with no barrier or resonance calculated, and a negative one means that the step gives out energy. Single points in PySCF, in a triple-zeta basis with diffuse functions (quadruple zeta for CCSD(T)), on ωB97X-D3(BJ) structures, with a shared spin–orbit shift and, unless the value is vertical, zero-point energy. A member may never have been made. Each ion has the lowest form that any start reached. Other isomers weren't searched for, and may lie lower. Thresholds of attachment aren't checked against measurements."], "members": [{"member": "e⁻ + MoFCl2 → MoCl2 + F⁻", "ωB97M-V": 1.88, "PBE0-D3(BJ)": 1.89, "r²SCAN-D4": 2.01, "B2GP-PLYP-D3(BJ)": 1.87, "CCSD(T)": 1.86}, {"member": "e⁻ + MoF2Cl2 → MoFCl2 + F⁻", "ωB97M-V": 1.22, "PBE0-D3(BJ)": 1.31, "r²SCAN-D4": 1.54, "B2GP-PLYP-D3(BJ)": 1.26, "CCSD(T)": 1.2}, {"member": "e⁻ + MoF3Cl2 → MoF2Cl2 + F⁻", "ωB97M-V": 0.26, "PBE0-D3(BJ)": 0.37, "r²SCAN-D4": 0.7, "B2GP-PLYP-D3(BJ)": 0.36, "CCSD(T)": 0.36}, {"member": "e⁻ + MoF4Cl2 → MoF3Cl2 + F⁻", "ωB97M-V": -0.33, "PBE0-D3(BJ)": -0.09, "r²SCAN-D4": 0.4, "B2GP-PLYP-D3(BJ)": -0.02, "CCSD(T)": -0.12}], "agreement": {"margin": 0.05, "all methods": {"on_each_member's_sign": {"agree": 3, "disagree": 1}, "on_each_pair's_order": {"agree": 6, "disagree": 0}}, "PBE0-D3(BJ) against ωB97M-V": {"on_each_member's_sign": {"agree": 4, "disagree": 0}, "on_each_pair's_order": {"agree": 6, "disagree": 0}, "mean_difference": 0.113, "mean_absolute_difference_as_percent_of_the_mean_size": 12.2, "mean_absolute_difference_in_changes_between_members_as_percent_of_their_mean_size": 9.4}, "r²SCAN-D4 against ωB97M-V": {"on_each_member's_sign": {"agree": 3, "disagree": 1}, "on_each_pair's_order": {"agree": 6, "disagree": 0}, "mean_difference": 0.405, "mean_absolute_difference_as_percent_of_the_mean_size": 43.9, "mean_absolute_difference_in_changes_between_members_as_percent_of_their_mean_size": 25.3}, "B2GP-PLYP-D3(BJ) against ωB97M-V": {"on_each_member's_sign": {"agree": 3, "disagree": 0, "too_close_to_tell": 1}, "on_each_pair's_order": {"agree": 6, "disagree": 0}, "mean_difference": 0.11, "mean_absolute_difference_as_percent_of_the_mean_size": 12.5, "mean_absolute_difference_in_changes_between_members_as_percent_of_their_mean_size": 13.4}, "CCSD(T) against ωB97M-V": {"on_each_member's_sign": {"agree": 4, "disagree": 0}, "on_each_pair's_order": {"agree": 6, "disagree": 0}, "mean_difference": 0.0675, "mean_absolute_difference_as_percent_of_the_mean_size": 9.5, "mean_absolute_difference_in_changes_between_members_as_percent_of_their_mean_size": 10.7}}}, {"quantity": "the threshold at 0 K of dissociative ionisation, in eV", "methods_and_checks": ["A threshold is the least energy that an electron has to bring for the parts at rest, with no barrier or resonance calculated, and a negative one means that the step gives out energy. Single points in PySCF, in a triple-zeta basis with diffuse functions (quadruple zeta for CCSD(T)), on ωB97X-D3(BJ) structures, with a shared spin–orbit shift and, unless the value is vertical, zero-point energy. A member may never have been made. Each ion has the lowest form that any start reached. Other isomers weren't searched for, and may lie lower. The check that follows covers only the members that are marked as within it. On 16 measured thresholds of dissociative ionisation (of halomethanes, three hydrides and three carbonyls), ωB97M-V is off by a mean of 0.25 eV (2.1%), which passes the limit of 3% that was set beforehand, as do its trends."], "members": [{"member": "e⁻ + MoFCl2 → MoCl2⁺ + F + 2 e⁻", "ωB97M-V": 13.91, "PBE0-D3(BJ)": 13.75, "r²SCAN-D4": 13.82, "B2GP-PLYP-D3(BJ)": 13.78, "CCSD(T)": 13.83}, {"member": "e⁻ + MoF2Cl2 → MoFCl2⁺ + F + 2 e⁻", "ωB97M-V": 13.73, "PBE0-D3(BJ)": 13.61, "r²SCAN-D4": 13.71, "B2GP-PLYP-D3(BJ)": 13.62, "CCSD(T)": 13.65}, {"member": "e⁻ + MoF3Cl2 → MoF2Cl2⁺ + F + 2 e⁻", "ωB97M-V": 12.78, "PBE0-D3(BJ)": 12.65, "r²SCAN-D4": 12.81, "B2GP-PLYP-D3(BJ)": 12.66, "CCSD(T)": 12.76}, {"member": "e⁻ + MoF4Cl2 → MoF3Cl2⁺ + F + 2 e⁻", "ωB97M-V": 12.75, "PBE0-D3(BJ)": 12.67, "r²SCAN-D4": 12.9, "B2GP-PLYP-D3(BJ)": 12.7, "CCSD(T)": 12.77}], "agreement": {"margin": 0.05, "all methods": {"on_each_member's_sign": {"agree": 4, "disagree": 0}, "on_each_pair's_order": {"agree": 5, "disagree": 0, "too_close_to_tell": 1}}, "PBE0-D3(BJ) against ωB97M-V": {"on_each_member's_sign": {"agree": 4, "disagree": 0}, "on_each_pair's_order": {"agree": 5, "disagree": 0, "too_close_to_tell": 1}, "mean_difference": -0.123, "mean_absolute_difference_as_percent_of_the_mean_size": 0.9, "mean_absolute_difference_in_changes_between_members_as_percent_of_their_mean_size": 5.6}, "r²SCAN-D4 against ωB97M-V": {"on_each_member's_sign": {"agree": 4, "disagree": 0}, "on_each_pair's_order": {"agree": 5, "disagree": 0, "too_close_to_tell": 1}, "mean_difference": 0.0175, "mean_absolute_difference_as_percent_of_the_mean_size": 0.5, "mean_absolute_difference_in_changes_between_members_as_percent_of_their_mean_size": 17.4}, "B2GP-PLYP-D3(BJ) against ωB97M-V": {"on_each_member's_sign": {"agree": 4, "disagree": 0}, "on_each_pair's_order": {"agree": 5, "disagree": 0, "too_close_to_tell": 1}, "mean_difference": -0.103, "mean_absolute_difference_as_percent_of_the_mean_size": 0.8, "mean_absolute_difference_in_changes_between_members_as_percent_of_their_mean_size": 5.6}, "CCSD(T) against ωB97M-V": {"on_each_member's_sign": {"agree": 4, "disagree": 0}, "on_each_pair's_order": {"agree": 5, "disagree": 0, "too_close_to_tell": 1}, "mean_difference": -0.04, "mean_absolute_difference_as_percent_of_the_mean_size": 0.4, "mean_absolute_difference_in_changes_between_members_as_percent_of_their_mean_size": 8.1}}}, {"quantity": "the threshold at 0 K of dissociative attachment, with the electron on what remains, in eV", "methods_and_checks": ["A threshold is the least energy that an electron has to bring for the parts at rest, with no barrier or resonance calculated, and a negative one means that the step gives out energy. Single points in PySCF, in a triple-zeta basis with diffuse functions (quadruple zeta for CCSD(T)), on ωB97X-D3(BJ) structures, with a shared spin–orbit shift and, unless the value is vertical, zero-point energy. A member may never have been made. Each ion has the lowest form that any start reached. Other isomers weren't searched for, and may lie lower. Thresholds of attachment aren't checked against measurements."], "members": [{"member": "e⁻ + MoFCl2 → MoCl2⁻ + F", "ωB97M-V": 2.86, "PBE0-D3(BJ)": 2.74, "r²SCAN-D4": 2.96, "B2GP-PLYP-D3(BJ)": 2.86, "CCSD(T)": 2.76}, {"member": "e⁻ + MoF2Cl2 → MoFCl2⁻ + F", "ωB97M-V": 2.41, "PBE0-D3(BJ)": 2.47, "r²SCAN-D4": 2.84, "B2GP-PLYP-D3(BJ)": 2.54, "CCSD(T)": 2.4}, {"member": "e⁻ + MoF3Cl2 → MoF2Cl2⁻ + F", "note": "CCSD(T) is unsure, since its triples move it by 0.79 eV for this value.", "ωB97M-V": 0.9, "PBE0-D3(BJ)": 1.1, "r²SCAN-D4": 1.65, "B2GP-PLYP-D3(BJ)": 1.19, "CCSD(T)": 1.04}, {"member": "e⁻ + MoF4Cl2 → MoF3Cl2⁻ + F", "note": "CCSD(T) is unsure, since its triples move it by 1.14 eV for this value.", "ωB97M-V": -0.79, "PBE0-D3(BJ)": -0.44, "r²SCAN-D4": 0.39, "B2GP-PLYP-D3(BJ)": -0.23, "CCSD(T)": -0.5}], "agreement": {"margin": 0.05, "all methods": {"on_each_member's_sign": {"agree": 3, "disagree": 1}, "on_each_pair's_order": {"agree": 6, "disagree": 0}}, "PBE0-D3(BJ) against ωB97M-V": {"on_each_member's_sign": {"agree": 4, "disagree": 0}, "on_each_pair's_order": {"agree": 6, "disagree": 0}, "mean_difference": 0.123, "mean_absolute_difference_as_percent_of_the_mean_size": 10.5, "mean_absolute_difference_in_changes_between_members_as_percent_of_their_mean_size": 12.4}, "r²SCAN-D4 against ωB97M-V": {"on_each_member's_sign": {"agree": 3, "disagree": 1}, "on_each_pair's_order": {"agree": 6, "disagree": 0}, "mean_difference": 0.615, "mean_absolute_difference_as_percent_of_the_mean_size": 35.3, "mean_absolute_difference_in_changes_between_members_as_percent_of_their_mean_size": 28.6}, "B2GP-PLYP-D3(BJ) against ωB97M-V": {"on_each_member's_sign": {"agree": 4, "disagree": 0}, "on_each_pair's_order": {"agree": 6, "disagree": 0}, "mean_difference": 0.245, "mean_absolute_difference_as_percent_of_the_mean_size": 14.1, "mean_absolute_difference_in_changes_between_members_as_percent_of_their_mean_size": 14.8}, "CCSD(T) against ωB97M-V": {"on_each_member's_sign": {"agree": 4, "disagree": 0}, "on_each_pair's_order": {"agree": 6, "disagree": 0}, "mean_difference": 0.08, "mean_absolute_difference_as_percent_of_the_mean_size": 7.8, "mean_absolute_difference_in_changes_between_members_as_percent_of_their_mean_size": 10.6}}}]}